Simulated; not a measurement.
{"film": "amorphous InGaZnO₄ (cooled at 270 K/ps)", "defect": "one H in an oxygen vacancy", "series": "Single H atoms in oxygen vacancies in amorphous InGaZnO₄ (cooled at 270 K/ps), from site to site", "method": "Plane-wave PAW DFT in our DFT code, at the one k-point (¼, ¼, ¼) and at the film's own fixed lattice. r²SCAN found the structures, with the middle of a smooth cutoff at 330 eV in the searches and then at 540 eV. HSE06, DD-PBE0 and HISS are single points at those structures, at 510 eV. DD-PBE0 has 1/ε∞ = 0.279 of exact exchange, by the film's calculated ε∞, and HISS is a double range-separated hybrid. An even number of electrons was relaxed without spin, and then tested for a lower magnetic state in r²SCAN, but in the hybrids only at saddles with a narrow gap. \"HSE06, relaxed\" is no single point, but has each structure converged again in HSE06. At each charge DFT relaxed starting structures about the site, and for a full shell that stayed there a learned potential proposed more. The lowest form at the site was taken, which needn't be the lowest in the cell. Where hops were searched, it then settled, step by step, into any lower minimum that it reaches with its electrons kept, either over less than 0.2 eV or, if that minimum is no hop away, by a way no higher than its lowest hop. Values are for the settled form unless they say otherwise. Only forms with the H on metal were searched, and a hydroxyl beside trapped electrons may lie lower. Further electrons count as the defect's if a metal within 4.2 Å of the H has a good share of them, so their trap may be a new bond beside it. Some starts at −1 moved metals or an O by 1 to 3 Å to make room for one, and how fast such a form arises is unknown. The learned potential followed up only the first round of those starts, and only where that gave a new or lower form. A formation energy has the Fermi level at the conduction edge, counts O from ½O₂ and H from ½H₂ at rest, and has Kumagai and Oba's correction for a charge's images. A level (q/q′) is the Fermi level at which those charges tie. Levels are counted from the same method's conduction edge in the perfect cell, with its atoms at rest, so a negative one is in the gap and a positive one in the band. That edge is at Γ, from a 2×2×2 mesh. Electrons that spread over more than a quarter of the atoms are the band's, and give no value. Atoms' shares and charges, lengths and harmonic wavenumbers are r²SCAN's. A free energy adds the ideal gas and three modes for each atom that comes or goes, and no other change in the film's vibrations or edges. To see whether the glass itself had relaxed, each full shell's form was undone, with any missing O put back in the best of up to 25 holes. A form one hop away wasn't, and may include such a gain. It's the end of one of the lowest few hops, and others may end lower. In, Ga and Zn count as bonded to O within 2.65, 2.35 and 2.5 Å, and to H within 2.45, 2.2 and 2.25. A bond to O is broken or made if it passes that by 0.15 Å on both sides. Coordinates are in Å from the O, the vacant site, the H or the middle of two H.", "film's_making": "The film is modelled by 8 cubic, periodic and stoichiometric cells of 168 atoms, with no surface and no hydrogen of their own. A learned potential cooled each from a melt, at 270 K/ps from 1,900 to 700 K, at no pressure. r²SCAN relaxed the cells to zero pressure, though a cube keeps a shear stress of about 1 GPa, and aged them: it put a vacancy (neutral, and +2) or a proton at each O, or a hydride beside each metal atom, relaxed, undid that and relaxed again, and kept any form that was over 0.04 eV lower with no O–O or metal–metal bond. A wider search can still find lower ones. A sputtered or ALD film isn't made so, and its structure may differ.", "known_errors": "At 34 sites r²SCAN's search was repeated with twice the effort and another seed. Of their 60 forms, 49 kept their energy within 0.05 eV. Seven came out lower, by up to 0.4 eV (about 30% of r²SCAN's gap), and four higher, by up to 0.75. Forms in five compositions were relaxed again in cells eight times as large, in r²SCAN at the lower cutoff and with no new search. Some bare vacancies then gave their electrons to the band, and fell by 0.4 to 1.5 eV (30% of r²SCAN's gap or more), so the small cell can hold forms that a film wouldn't. They were all three neutral ones whose filled level lay within 0.3 eV of the conduction edge, three of 13 from there to 0.7, and seven of nine at +1 within 0.6, but none of 13 deeper forms. With electrons kept at the defect, 39 levels moved by 0.05 eV (root mean square; 4% of that gap), and 81 formation energies by 0.06, but 20 others, in which more than five atoms move over 0.5 Å, by 0.18 (15%). At the same structures, 16 r²SCAN levels differed in VASP by 0.04 eV, and 40 formation energies by 0.07 (root mean squares; 3 and 5% of the gap). From each method's conduction edge, 29 levels lay on average 0.57 eV higher in r²SCAN than in the RPA with G₀W₀'s edge, and 0.40 higher in HSE06 (19 and 14% of G₀W₀'s gap). DD-PBE0's and HISS's differed from the RPA's by 2 and 5% of it (root mean squares), though their gaps are 17% wider. Those tests were made before starts that rearrange the film were added at −1. With about twice the starts, that form's energy then stayed within 0.05 eV at 11 of 16 sites, fell at two, by up to 0.7 eV (about half of r²SCAN's gap), and rose at three, by up to 0.5. In cells eight times as large, 20 forms with two electrons trapped beside one H were relaxed again too. Five of the nine whose filled level lay over r²SCAN's conduction edge or within 0.3 eV of it gave them to the band, but none of 11 deeper ones. With their electrons kept, their levels moved by 0.05 eV (root mean square; 3% of r²SCAN's gap). ", "lab_check": "We found no measured thermodynamic level or formation energy of this defect in an amorphous film, so those and their trends with composition are unchecked. In crystalline ZnO, r²SCAN makes H on an O site a shallow donor, as is observed. Five of hydrogen's harmonic wavenumbers in crystalline ZnO and In₂O₃ were 5.3% from measured ones in r²SCAN (root mean square, with the stretches' anharmonicity taken out), which just misses our bar of 5%. This defect's two were 8% low and 5% high. HSE06's gap of amorphous InGaZnO₄ is 21% under measured ones, and DD-PBE0's and HISS's are 8 to 9% over.", "cell": {"atoms": "In24 Ga24 Zn24 O96", "side_Å": 13.01, "film's_density_g/cm³": 5.75}, "site": "cell 3, site 167 (In2Zn2), an O that was chosen at random, apart from its cell's others", "that_O_in_the_perfect_film": {"its_metals_(and_how_many_O_each_has)": "Zn at 1.87 Å (4 O), Zn at 1.98 Å (5 O), In at 2.08 Å (6 O), In at 2.22 Å (6 O)", "Bader_charge_e": -1.28, "electron's_potential_energy_over_the_mean_at_O_eV": 0.01, "atoms_within_3.5_Å_xyz": "O 0.00 0.00 0.00; Zn 1.79 0.53 0.11; Zn -1.15 1.17 1.11; In -0.73 -1.91 0.37; In -0.85 0.46 -2.00; O -1.79 1.94 -0.72; O -2.22 -1.23 -1.16; O -2.32 -0.46 1.55; O 0.40 2.81 0.68; O 0.77 -0.56 -2.86; O 2.45 -0.05 1.87; O 0.49 2.16 -2.21; O 0.63 -2.90 -1.22; O 0.92 -2.73 1.44; O 3.10 -0.84 -0.57; Ga -0.25 3.32 -1.02"}, "cell's_gap_eV": {"r²SCAN": 1.24, "HSE06": 2.32, "DD-PBE0": 3.29, "HISS": 3.19, "HSE06, relaxed": 2.4}, "calculated_static_permittivity_in_the_correction": 12.3, "charges": [{"charge": "+1", "starting_structures": "28", "hydrogen_is": "H on metal", "hydrogen": [{"nearest_O_Å": 2.713, "its_metals": "Zn at 1.70 Å (4 O), Zn at 1.93 Å (4 O), In at 2.04 Å (5 O)", "Bader_charge_e": -0.47}], "from_the_chosen_site_Å": 0.22, "film's_change": {"furthest_move": "In by 0.88 Å", "move_over_0.5_Å": "1 In, 1 O and 2 Zn", "bonds_broken": "1 In–O and 2 Zn–O", "bonds_made": "1 In–O and 1 Zn–O"}, "atoms_within_3.5_Å_xyz": "H 0.00 0.00 0.00; Zn 1.57 0.63 -0.05; Zn -1.24 1.22 0.84; In -0.84 -1.86 0.06; O -2.37 -0.42 1.25; O 0.35 2.71 0.50; O -1.85 1.86 -1.00; O 2.33 0.02 1.64; O -2.30 -1.23 -1.39; O 0.78 -2.64 1.21; O 2.86 -0.74 -0.75; O 0.46 -0.38 -3.03; O 0.53 -2.85 -1.45; In -1.08 1.10 -2.86; O 0.53 2.36 -2.43", "H's_wavenumbers_cm⁻¹": [1389, 936, 619], "formation_energy_eV": {"r²SCAN": 3.27, "HSE06": 3.39, "DD-PBE0": 3.86, "HISS": 4.11, "HSE06, relaxed": 3.42}, "of_which_the_images'_correction_in_r²SCAN_eV": 0.11, "a_lower_form_one_hop_away": {"hop": "from H on metal to a hydroxyl", "barrier_in_r²SCAN_eV": 1.16, "formation_energy_eV": {"r²SCAN": 3.1, "HSE06": 3.04, "DD-PBE0": 3.52, "HISS": 3.88, "HSE06, relaxed": 3.07}}, "to_add_for_a_free_energy_eV": {"for its H, against 0.05 bar of H₂": {"100 °C": 0.3}, "note": "Those two gases can't be in equilibrium together. In H₂, water sets a far lower potential for O, which wasn't calculated."}}, {"charge": "0", "starting_structures": "11, of which 7 gave electrons to the conduction band", "hydrogen_is": "H on metal", "hydrogen": [{"nearest_O_Å": 2.549, "its_metals": "Zn at 1.75 Å (4 O), Zn at 1.89 Å (4 O), In at 1.93 Å (5 O)", "Bader_charge_e": -0.46}], "trapped_electrons": {"of_the_highest_filled_level": "In with 5 O has 21% (and gains 0.39 e), In with 5 O has 16% (and gains 0.25 e)", "closest_of_those_metals": "In–In at 3.04 Å, against 3.44 in the perfect film"}, "from_the_chosen_site_Å": 0.73, "film's_change": {"furthest_move": "O by 1.37 Å", "move_over_0.5_Å": "3 O and 1 In", "bonds_broken": "2 In–O", "bonds_made": "2 In–O and 1 Zn–O"}, "trapped_electrons'_Kohn–Sham_level_eV": {"r²SCAN": -0.49, "HSE06": -1.11, "DD-PBE0": -2.0, "HISS": -1.7, "HSE06, relaxed": -1.11}, "formation_energy_eV": {"r²SCAN": 4.67, "HSE06": 4.65, "DD-PBE0": 4.73, "HISS": 5.22, "HSE06, relaxed": 4.65}}, {"charge": "−1", "starting_structures": "114, of which 66 gave electrons to the conduction band, 11 trapped their charge elsewhere in the film and 1 went to another place or bonding", "hydrogen_is": "H on metal", "hydrogen": [{"nearest_O_Å": 2.533, "its_metals": "Zn at 1.74 Å (4 O), In at 1.91 Å (5 O), Zn at 1.95 Å (4 O)", "Bader_charge_e": -0.46}], "trapped_electrons": {"of_the_highest_filled_level": "In with 4 O has 20% (and gains 0.66 e), In with 5 O has 15% (and gains 0.43 e)", "closest_of_those_metals": "In–In at 2.76 Å, against 3.44 in the perfect film"}, "from_the_chosen_site_Å": 0.81, "film's_change": {"furthest_move": "O by 1.47 Å", "move_over_0.5_Å": "4 O and 2 In", "bonds_broken": "3 In–O", "bonds_made": "2 In–O and 1 Zn–O"}, "atoms_within_3.5_Å_xyz": "H 0.00 0.00 0.00; Zn -1.14 1.25 0.40; In -0.75 -1.73 -0.33; Zn 1.75 0.54 -0.66; O -2.38 -0.35 0.79; O 0.91 0.33 -2.40; O 2.39 0.03 1.06; O 0.97 -2.59 0.62; O 0.39 2.84 -0.21; O -1.81 1.98 -1.37; O -2.19 -1.00 -1.93; In -1.07 0.71 -2.92; O -1.26 2.26 2.03; O 0.49 -2.67 -1.99; Ga 1.96 0.86 2.60", "H's_wavenumbers_cm⁻¹": [1278, 1207, 641], "trapped_electrons'_Kohn–Sham_level_eV": {"r²SCAN": -0.4, "HSE06": -1.03, "DD-PBE0": -1.91, "HISS": -1.56, "HSE06, relaxed": -1.12}, "formation_energy_eV": {"r²SCAN": 4.52, "HSE06": 4.19, "DD-PBE0": 3.85, "HISS": 4.36, "HSE06, relaxed": 4.15}, "of_which_the_images'_correction_in_r²SCAN_eV": 0.05, "to_add_for_a_free_energy_eV": {"note": "Those two gases can't be in equilibrium together. In H₂, water sets a far lower potential for O, which wasn't calculated."}}], "level_(+1/−1)_from_the_conduction_edge_eV": {"r²SCAN": 0.63, "HSE06": 0.4, "DD-PBE0": -0.01, "HISS": 0.12, "HSE06, relaxed": 0.36}, "that_level_with_the_lower_forms_one_hop_away_eV": {"r²SCAN": 0.71, "HSE06": 0.57, "DD-PBE0": 0.16, "HISS": 0.24, "HSE06, relaxed": 0.54}, "stable_charge_at_the_conduction_edge,_before_any_hop": {"r²SCAN": "+1", "HSE06": "+1", "DD-PBE0": "−1", "HISS": "+1", "HSE06, relaxed": "+1"}, "those_methods_agree_on_it": false, "formation_energy_of_this_site's_vacancy_with_no_H,_before_any_settling_elsewhere,_by_charge_eV": {"+2": {"r²SCAN": 4.05, "HSE06": 4.4, "DD-PBE0": 5.34, "HISS": 5.74, "HSE06, relaxed": 4.44}, "0": {"r²SCAN": 3.87, "HSE06": 3.7, "DD-PBE0": 3.78, "HISS": 4.26, "HSE06, relaxed": 3.69}}, "energy_of_filling_it_from_H₂,_for_each_H,_with_electrons_at_the_conduction_edge_eV": {"from charge 0 to +1": {"r²SCAN": -0.61, "HSE06": -0.31, "DD-PBE0": 0.07, "HISS": -0.15, "HSE06, relaxed": -0.26}, "from charge +2 to +1": {"r²SCAN": -0.78, "HSE06": -1.01, "DD-PBE0": -1.48, "HISS": -1.63, "HSE06, relaxed": -1.02}}, "notes": ["At charge 0, in r²SCAN, the highest filled level lies over the conduction edge or within 0.6 eV of it, so in a larger cell the band may take its electrons.", "At charge −1, a start whose charge was trapped further off, and so doesn't count as this defect's, lay 1.1 eV lower in the search.", "At charge −1, a start in which the vacancy or its H went to another place or bonding lay 0.4 eV lower in the search.", "In DD-PBE0, the other charge is the stable one after that hop."], "note_on_the_runs": "A run of rough relaxations has up to four, with the time of all and the steps of the longest.", "run_times": ["rough r²SCAN relaxations of a search, in our DFT code, 21 runs (168 atoms): 48 to 652 s each on 8 vCPUs (AMD EPYC, Intel Xeon).", "relaxations with a learned potential, and not DFT, 2 runs (168 atoms): 5 to 6 s each on one shared H100.", "rough r²SCAN relaxations of a search, in our DFT code, 47 runs (168 atoms): 98 to 1,813 s each on 4 vCPUs (AMD EPYC, AMD EPYC 9755, Intel Xeon).", "r²SCAN relaxation and single point, in our DFT code, 6 runs (168 atoms): 156 to 878 s each on 8 vCPUs (AMD EPYC, AMD EPYC 9755).", "single points in HSE06, DD-PBE0, HISS, with the search for lower states, in our DFT code, 3 runs (168 atoms): 47 to 188 s each on one H100.", "HSE06 relaxation and single point, in our DFT code, 3 runs (168 atoms): 26 to 72 s each on one H100.", "single points in HSE06, DD-PBE0, HISS, with the search for lower states, in our DFT code, 2 runs (168 atoms): 41 to 46 s each on one H200.", "HSE06 relaxation and single point, in our DFT code, 2 runs (168 atoms): 22 to 23 s each on one H200.", "r²SCAN force constants by finite differences, in our DFT code, 3 runs (168 atoms): 246 to 399 s each on 8 vCPUs (AMD EPYC, AMD EPYC 9755).", "the molecule O₂ in each method, in our DFT code (2 atoms): 69 s on one H200.", "the molecule H₂ in each method, in our DFT code (2 atoms): 52 s on one H200.", "single points in r²SCAN, HSE06, DD-PBE0, HISS, with the search for lower states, in our DFT code (168 atoms): 120 s on one H200.", "single points in HSE06, with the search for lower states, in our DFT code (168 atoms): 39 s on one H200."]}